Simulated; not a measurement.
{"material": "amorphous SiO₂/largely crystalline HfO₂ with an oxide layer of 50% Pm and 50% Zr, at 3.6×10¹⁴ cations/cm²", "family": "thinner and thicker dipole layers between amorphous silica and largely crystalline hafnia", "design": {"dopant": "Pm", "codopant": "Zr", "share": 50, "cations": 4}, "added_cations_1e14_per_cm2": {"Pm": 1.81, "Zr": 1.81}, "method": "Learned potentials made this structure. NEP89 quenched the two films, and PET-MAD relaxed them, and then, with every mass set to 25 u, melted the middle of the stack at 5000 K, held it at 3200 K for 4.5 ps, cooled it to 1400 K in 9 ps and then to 100 K, and relaxed it. r²SCAN in our DFT code at 500 eV (PAW, Γ point, dipole correction) then relaxed it for up to 12 steps, towards 0.12 eV/Å. Atoms tagged 0 stayed where the potentials put them, and those tagged 2 moved as one body. The undoped stacks' and crystalline oxides' values were calculated beforehand in our DFT code, with the same PAW files. A threshold shift is the vacuum step of a blank, which is the same stack with a layer of HfO₂, less this stack's. The learned potential is poor for open 4f shells, so it melted La in place of Pm, and only the DFT relaxation tells the two apart. There Pm is trivalent, with its 4f electrons held in the core, so their levels are left out of the gap. The blank's layer has as many cations as this one. What HSE06 adds to the blank is taken from a blank with eight. No cell was tested for whether bonds still join the silica to the hafnia.", "check_against_measurements": "At this dose the method failed its check. With La, Al and Y, mean shifts from the blank were 0.165 V off, where predicting no shift gives 0.166, though the three came out in the measured order. From the stack with no layer, which wasn't the check's zero, they were 0.05 V off. The measured values were interpolated or scaled from other doses, and the other elements and quantities are unchecked at this one. No measured shift was compared for Pm. No measured shift was compared for Zr.", "limits": "There is no silicon channel, gate metal or fixed charge, and the layer was put at the interface by hand. The potentials have no explicit long-range electrostatics. PET-MAD's energies favour large dipoles more than r²SCAN's do, so it probably exaggerates differences between layers. The slab's free faces can set its gap. The melt's height is fixed by an assumed volume for each oxide, which the added thickness mostly repeats.", "note": "This is one small glass. Its step scatters from glass to glass by 0.6 to 1.2 V, depending on the layer, so only the mean of many is a prediction. A state's shares are as our DFT code divides it among the atoms, and another division would give other shares.", "caution": "Some of these results are doubtful; see the notes after them.", "zero_of_the_shifts": "The blank only adds HfO₂ to HfO₂, which should shift nothing, yet its vacuum step lies 0.21 ± 0.05 V from that of the stack with no layer, for an unknown cause. So the zero of these shifts is unsure by about that much, and those from the blank were mostly more negative than the measured ones.", "threshold_shift_of_all_cells_V": {"mean": -0.258, "standard_error": 0.069, "cells": 127, "mean_from_the_stack_with_no_layer": -0.045}, "r2SCAN": {"vacuum_step_hafnia_less_silica_eV": -2.136, "slab_gap_eV": 3.92, "highest_filled_state_shares": {"O": 0.96, "Si": 0.0, "Hf": 0.04, "Zr": 0.0, "Pm": 0.0}, "lowest_empty_state_shares": {"O": 0.42, "Si": 0.0, "Hf": 0.58, "Zr": 0.0, "Pm": 0.0}, "threshold_shift_V": -0.339, "largest_force_left_eV_per_angstrom": 0.051, "dopants": {"Pm": {"effective_coordination_number": 4.21, "oxygen_bond_angstrom": 2.318, "share_of_its_oxygens_on_Si": 0.44, "share_of_its_oxygens_on_Hf": 0.67}, "Zr": {"effective_coordination_number": 6.4, "oxygen_bond_angstrom": 2.161, "share_of_its_oxygens_on_Si": 0.21, "share_of_its_oxygens_on_Hf": 0.86}}, "Si_O_Si_bridges": 44, "oxygens_on_one_Si": 8, "O_O_bonds": 0}, "structure_from_the_learned_potentials": {"cell_angstrom": [10.5, 10.5, 28.0], "elements": "O O O O O O Si Si Si O O O Si O Si Si Si Si O O O O O Si O O O Si O O Si O O O Si O O O Si O O Si O O O O O Si Si O Si O O O O O Si O O Si O Si O Si Si Si O O Si O O O O Hf Hf O Hf Hf O O Hf O O O Hf O O O O O O O Hf O Hf O O O O O Hf Hf O O O Hf Hf Hf O Hf O Hf O O O Hf O Hf O O O O O Hf O O O O O Hf O O Hf O Hf O O O Hf O O Hf Hf O O O Zr Pm O Pm O Zr O O O", "tags": "11001100000011010001100001110101101101101100000100001011100001010101011112222112122221212122212121222122211211112112121221211112221211111111221211111111111", "positions_angstrom": [[0.949, 5.28, 12.019], [3.31, 5.556, 10.835], [2.245, 6.961, 6.029], [9.739, 0.756, 5.242], [0.663, 1.246, 11.09], [6.56, 10.122, 10.626], [4.377, 3.445, 6.81], [8.325, 4.834, 6.59], [2.793, 5.748, 6.957], [3.972, 4.904, 6.178], [1.731, 2.239, 8.88], [9.006, 8.667, 5.57], [7.305, 1.796, 13.604], [4.708, 9.481, 12.401], [6.05, 4.673, 8.818], [6.335, 9.628, 12.202], [5.438, 9.182, 6.646], [8.047, 7.608, 6.367], [8.058, 1.578, 7.013], [2.378, 3.186, 11.312], [3.843, 8.012, 10.388], [2.16, 9.079, 7.779], [0.265, 2.458, 6.818], [9.608, 6.411, 8.601], [4.755, 3.789, 8.37], [6.947, 4.059, 10.059], [4.545, 2.388, 16.612], [0.742, 10.148, 11.288], [3.973, 8.956, 5.971], [8.844, 4.563, 12.05], [6.451, 1.424, 6.89], [7.094, 2.692, 12.299], [3.224, 4.541, 13.361], [10.213, 9.863, 7.449], [10.125, 4.906, 11.138], [0.015, 3.629, 10.226], [1.187, 9.284, 5.372], [5.524, 6.083, 9.442], [3.47, 5.393, 14.749], [9.506, 5.06, 7.703], [9.59, 6.094, 10.173], [2.496, 4.687, 11.924], [5.422, 9.258, 8.289], [1.712, 4.614, 7.429], [3.032, 2.526, 6.696], [6.487, 8.022, 6.24], [5.645, 2.652, 6.178], [3.997, 6.544, 9.75], [9.346, 2.083, 6.152], [3.34, 6.514, 8.269], [2.411, 8.58, 6.243], [6.914, 4.845, 7.437], [6.666, 0.33, 13.302], [8.411, 7.38, 7.976], [0.425, 9.433, 9.892], [7.053, 8.308, 12.712], [1.225, 2.556, 10.372], [0.404, 7.352, 8.372], [8.251, 6.157, 5.653], [1.647, 2.975, 7.451], [6.047, 0.08, 6.087], [3.688, 9.428, 11.144], [5.942, 1.275, 8.423], [7.259, 4.196, 11.674], [10.173, 9.781, 5.828], [5.556, 10.481, 9.359], [8.738, 3.546, 5.669], [4.1, 0.11, 10.086], [0.667, 8.96, 8.393], [6.444, 5.286, 12.485], [2.228, 9.698, 11.733], [2.634, 7.588, 17.037], [6.964, 5.653, 17.592], [1.97, 4.414, 21.226], [8.967, 4.408, 21.232], [0.218, 0.273, 20.934], [0.223, 6.998, 22.327], [6.664, 7.396, 18.641], [5.508, 9.17, 19.127], [7.221, 5.523, 20.947], [10.107, 10.357, 14.365], [7.221, 0.274, 20.941], [5.472, 5.854, 22.758], [0.202, 2.994, 20.743], [3.719, 1.745, 22.327], [2.219, 6.86, 19.412], [1.968, 0.605, 22.744], [5.095, 5.426, 15.122], [5.466, 3.042, 22.711], [0.149, 8.858, 17.275], [1.978, 8.298, 22.69], [3.737, 8.247, 20.739], [0.214, 1.746, 22.326], [7.912, 4.382, 15.649], [3.728, 7.0, 22.326], [2.091, 4.115, 19.074], [8.973, 8.295, 22.704], [9.31, 4.523, 19.077], [1.974, 5.858, 22.75], [1.961, 3.044, 22.693], [5.473, 9.66, 21.222], [0.501, 7.595, 18.813], [8.969, 0.6, 22.752], [3.722, 0.274, 20.932], [5.478, 8.296, 22.702], [7.462, 1.252, 18.928], [8.598, 9.188, 17.13], [5.472, 4.409, 21.235], [1.8, 9.455, 19.063], [3.829, 2.42, 18.511], [7.241, 2.874, 17.634], [5.984, 4.053, 16.56], [5.464, 0.599, 22.75], [9.378, 1.782, 18.436], [0.621, 6.08, 17.47], [7.217, 1.746, 22.334], [3.513, 10.12, 17.145], [8.968, 9.659, 21.225], [1.878, 1.695, 18.127], [8.976, 5.852, 22.756], [3.727, 2.995, 20.746], [8.767, 9.251, 15.106], [3.725, 5.522, 20.942], [1.502, 10.444, 17.123], [7.592, 0.494, 16.957], [5.429, 1.333, 18.938], [10.156, 3.691, 16.719], [8.96, 3.043, 22.71], [7.215, 2.993, 20.749], [1.971, 9.664, 21.219], [8.571, 9.896, 19.097], [0.219, 5.52, 20.941], [3.641, 8.526, 18.609], [1.278, 9.405, 15.139], [0.264, 3.155, 18.578], [2.827, 4.822, 16.142], [9.609, 6.646, 15.484], [8.843, 7.32, 18.348], [3.024, 5.61, 17.993], [4.675, 4.252, 18.335], [0.217, 8.245, 20.741], [7.225, 7.0, 22.333], [9.043, 5.464, 17.116], [7.227, 8.244, 20.744], [10.239, 9.791, 12.472], [8.862, 1.613, 14.137], [8.711, 2.351, 16.225], [5.44, 0.351, 16.068], [6.79, 8.36, 16.911], [7.3, 6.556, 14.104], [6.604, 2.279, 15.002], [1.114, 7.358, 15.658], [2.56, 6.723, 14.446], [4.718, 6.798, 18.429], [10.46, 0.952, 16.112]]}, "structure_after_r2SCAN": {"cell_angstrom": [10.5, 10.5, 28.0], "elements": "O O O O O O Si Si Si O O O Si O Si Si Si Si O O O O O Si O O O Si O O Si O O O Si O O O Si O O Si O O O O O Si Si O Si O O O O O Si O O Si O Si O Si Si Si O O Si O O O O Hf Hf O Hf Hf O O Hf O O O Hf O O O O O O O Hf O Hf O O O O O Hf Hf O O O Hf Hf Hf O Hf O Hf O O O Hf O Hf O O O O O Hf O O O O O Hf O O Hf O Hf O O O Hf O O Hf Hf O O O Zr Pm O Pm O Zr O O O", "tags": "11001100000011010001100001110101101101101100000100001011100001010101011112222112122221212122212121222122211211112112121221211112221211111111221211111111111", "positions_angstrom": [[0.86, 5.287, 11.981], [3.232, 5.588, 10.788], [2.245, 6.961, 6.029], [9.739, 0.756, 5.242], [0.706, 1.244, 11.123], [6.507, 10.188, 10.618], [4.377, 3.445, 6.81], [8.325, 4.834, 6.59], [2.793, 5.748, 6.957], [3.972, 4.904, 6.178], [1.731, 2.239, 8.88], [9.006, 8.667, 5.57], [7.04, 1.905, 13.451], [4.646, 9.449, 12.363], [6.05, 4.673, 8.818], [6.257, 9.672, 12.169], [5.438, 9.182, 6.646], [8.047, 7.608, 6.367], [8.058, 1.578, 7.013], [2.34, 3.22, 11.307], [3.84, 8.019, 10.344], [2.16, 9.079, 7.779], [0.265, 2.458, 6.818], [9.608, 6.411, 8.601], [4.755, 3.789, 8.37], [7.016, 4.068, 9.968], [4.247, 2.709, 16.4], [0.718, 10.138, 11.267], [3.973, 8.956, 5.971], [8.776, 4.482, 12.024], [6.451, 1.424, 6.89], [6.832, 2.72, 12.11], [3.121, 4.674, 13.316], [10.213, 9.863, 7.449], [10.049, 4.867, 11.113], [-0.03, 3.593, 10.211], [1.187, 9.284, 5.372], [5.515, 6.066, 9.466], [3.306, 5.659, 14.602], [9.506, 5.06, 7.703], [9.535, 6.074, 10.165], [2.412, 4.738, 11.871], [5.422, 9.258, 8.289], [1.712, 4.614, 7.429], [3.032, 2.526, 6.696], [6.487, 8.022, 6.24], [5.645, 2.652, 6.178], [3.991, 6.546, 9.736], [9.346, 2.083, 6.152], [3.34, 6.514, 8.269], [2.411, 8.58, 6.243], [6.914, 4.845, 7.437], [6.463, 0.403, 13.273], [8.411, 7.38, 7.976], [0.401, 9.459, 9.867], [7.051, 8.399, 12.639], [1.21, 2.557, 10.364], [0.404, 7.352, 8.372], [8.251, 6.157, 5.653], [1.647, 2.975, 7.451], [6.047, 0.08, 6.087], [3.638, 9.418, 11.103], [5.942, 1.275, 8.423], [7.196, 4.22, 11.582], [10.173, 9.781, 5.828], [5.513, 10.496, 9.344], [8.738, 3.546, 5.669], [4.042, 0.113, 10.056], [0.667, 8.96, 8.393], [6.38, 5.349, 12.324], [2.181, 9.636, 11.721], [2.31, 7.843, 16.821], [6.678, 5.907, 17.405], [1.643, 4.662, 20.945], [8.64, 4.656, 20.951], [-0.109, 0.521, 20.654], [-0.104, 7.246, 22.047], [6.377, 7.669, 18.392], [5.211, 9.445, 18.859], [6.894, 5.771, 20.667], [9.881, 10.641, 14.146], [6.894, 0.522, 20.66], [5.145, 6.102, 22.478], [-0.125, 3.242, 20.463], [3.392, 1.993, 22.046], [1.883, 7.108, 19.196], [1.641, 0.853, 22.464], [4.936, 5.805, 14.909], [5.14, 3.29, 22.431], [-0.146, 9.102, 17.012], [1.651, 8.546, 22.41], [3.41, 8.495, 20.458], [-0.113, 1.994, 22.046], [7.595, 4.628, 15.453], [3.401, 7.248, 22.046], [1.773, 4.368, 18.82], [8.647, 8.543, 22.424], [9.022, 4.776, 18.806], [1.647, 6.106, 22.47], [1.634, 3.292, 22.413], [5.146, 9.908, 20.942], [0.192, 7.837, 18.54], [8.643, 0.848, 22.471], [3.395, 0.522, 20.652], [5.151, 8.544, 22.421], [7.143, 1.491, 18.675], [8.305, 9.433, 16.86], [5.146, 4.657, 20.954], [1.504, 9.715, 18.796], [3.517, 2.673, 18.274], [6.907, 3.114, 17.389], [5.662, 4.362, 16.412], [5.137, 0.847, 22.469], [9.043, 2.049, 18.168], [0.336, 6.344, 17.168], [6.89, 1.994, 22.053], [3.239, 10.399, 16.883], [8.642, 9.907, 20.944], [1.581, 1.954, 17.877], [8.649, 6.1, 22.475], [3.4, 3.243, 20.465], [8.573, 9.532, 14.884], [3.398, 5.77, 20.662], [1.216, 10.69, 16.87], [7.3, 0.739, 16.708], [5.108, 1.546, 18.632], [9.864, 3.943, 16.465], [8.633, 3.291, 22.429], [6.888, 3.241, 20.468], [1.644, 9.912, 20.938], [8.271, 10.148, 18.836], [-0.108, 5.768, 20.661], [3.35, 8.816, 18.325], [1.047, 9.686, 14.94], [-0.028, 3.374, 18.301], [2.794, 5.052, 16.025], [9.274, 6.888, 15.236], [8.554, 7.573, 18.101], [2.772, 5.879, 17.846], [4.432, 4.499, 18.258], [-0.11, 8.493, 20.461], [6.898, 7.248, 22.053], [8.756, 5.706, 16.889], [6.9, 8.492, 20.463], [10.134, 9.802, 12.378], [8.614, 1.84, 13.933], [8.402, 2.599, 15.999], [5.164, 0.706, 15.918], [6.499, 8.615, 16.659], [7.089, 6.623, 13.949], [6.334, 2.469, 14.799], [0.8, 7.627, 15.409], [2.288, 6.898, 14.288], [4.427, 7.082, 18.18], [10.191, 1.224, 15.91]]}, "notes_on_the_results": {"known_limit": "Where our DFT code holds a lanthanide's 4f shell in the core, it uses pslibrary's PAW files with an added f projector. That projector was set by agreement with VASP, so a repeat in VASP isn't wholly independent. "}, "run_times": ["melt and quench of 2 cells with the learned potential PET-MAD, 64 runs (155 atoms): 2,363 to 4,359 s each on 4 vCPUs (AMD EPYC, Intel Xeon).", "r²SCAN relaxation in our DFT code, 127 runs (155 atoms): 109 to 729 s each on 16 vCPUs (AMD EPYC, Intel Xeon).", "HSE06 single point in our DFT code, 4 runs (155 atoms): 402 to 594 s each on 16 vCPUs (AMD EPYC)."]}